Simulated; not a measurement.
{"material": "amorphous Ni₇₆Mo₁₄N₁₀", "nominal_atomic_percent": {"Mo": 14.0, "N": 10.0, "Ni": 76.0}, "how_its_cells_were_made": "The learned potential PET-MAD-S 1.6 cooled 6 melts of about 100 atoms (starting temperature 2400 to 2800 K) at 54 to 61 K/ps, with its pressure corrected to DFT's, to 45% of their starting temperature, and then to 300 K in a few ps. VASP, in r²SCAN at one k-point, with collinear spin from a ferromagnetic start, then relaxed each glass's atoms and volume at 0 K. Springs keep nitrogen atoms from pairing while a cell is hot, so a real melt might lose that nitrogen as gas. So fast a quench leaves more disorder than a real glass has, and the composition may really crystallise or unmix.", "cell": "Number 5 of 6. One cell's values scatter about the glass's.", "atoms_in_the_cell": {"Mo": 14, "N": 10, "Ni": 76}, "structure": {"method": "A learned potential's quench, relaxed in r²SCAN by VASP.", "cubic_cell_side_angstrom": 10.345, "positions_angstrom": {"Mo": [[4.53, 8.35, 6.56], [1.47, 0.88, 9.83], [7.24, 3.9, 5.1], [8.79, 1.69, 3.84], [5.23, 5.1, 6.6], [4.27, 0.99, 5.81], [7.51, 2.94, 0.18], [9.99, 9.28, 1.16], [3.93, 7.94, 3.9], [0.22, 9.46, 3.81], [0.5, 1.62, 1.8], [6.63, 6.48, 4.52], [10.07, 6.03, 1.81], [1.78, 7.4, 5.75]], "N": [[9.16, 3.53, 4.62], [4.75, 6.64, 5.33], [10.07, 7.87, 2.63], [1.99, 8.45, 4.05], [2.3, 1.4, 5.47], [4.38, 9.59, 4.94], [0.4, 6.13, 5.2], [2.93, 7.47, 7.46], [9.42, 0.35, 2.48], [6.42, 7.99, 3.24]], "Ni": [[8.33, 7.94, 3.29], [4.68, 0.12, 8.14], [6.87, 1.54, 8.69], [1.2, 5.14, 6.62], [9.19, 5.42, 4.34], [5.6, 6.67, 2.12], [7.57, 5.19, 2.5], [3.72, 1.9, 9.25], [8.37, 10.05, 7.81], [1.29, 5.49, 3.71], [9.49, 7.55, 5.36], [1.18, 7.23, 8.28], [6.51, 5.22, 0.3], [6.35, 8.64, 8.24], [2.3, 1.31, 7.36], [0.79, 5.09, 9.47], [9.52, 5.29, 7.88], [3.85, 7.96, 9.1], [1.19, 3.25, 8.12], [0.06, 3.0, 10.23], [5.14, 3.83, 9.21], [0.23, 9.4, 6.54], [5.9, 2.64, 6.93], [7.31, 8.29, 6.15], [10.29, 1.18, 7.77], [3.57, 3.45, 7.43], [0.42, 1.2, 5.42], [5.86, 7.79, 0.01], [5.32, 4.6, 3.37], [8.93, 2.97, 8.42], [2.12, 3.23, 5.55], [1.34, 4.2, 1.55], [3.78, 10.12, 10.32], [5.56, 6.29, 8.51], [8.59, 10.03, 5.31], [6.46, 0.11, 6.59], [6.2, 10.16, 10.08], [4.61, 10.23, 2.18], [4.26, 5.89, 0.1], [7.72, 6.06, 6.64], [2.34, 9.86, 5.23], [3.11, 5.7, 8.19], [2.18, 10.08, 1.84], [9.95, 7.18, 9.95], [8.85, 4.96, 10.27], [0.48, 3.27, 3.78], [2.37, 9.37, 7.84], [7.19, 4.42, 8.26], [6.45, 1.6, 4.66], [1.8, 8.72, 10.28], [9.05, 0.95, 9.84], [3.02, 1.98, 1.28], [6.64, 9.05, 1.79], [8.16, 8.92, 9.93], [4.63, 3.87, 1.29], [2.78, 3.93, 9.97], [9.19, 7.77, 7.65], [7.94, 7.04, 1.05], [9.2, 3.56, 1.92], [7.73, 6.7, 9.04], [4.69, 2.04, 3.06], [7.78, 0.77, 1.55], [2.02, 6.45, 0.37], [1.69, 7.7, 2.35], [4.54, 3.27, 5.09], [0.04, 9.41, 8.92], [2.96, 3.66, 3.2], [8.16, 1.75, 6.46], [9.93, 3.35, 6.27], [3.38, 5.41, 4.87], [5.45, 1.74, 0.69], [3.8, 8.05, 1.24], [3.3, 5.8, 2.31], [2.27, 1.41, 3.59], [6.84, 2.85, 2.58], [6.15, 9.53, 4.26]]}}, "density": {"method": "The volume that VASP's r²SCAN gave after the learned potential's quench.", "known_error": "Against 31 measured amorphous metals it was 3% high on average, and its root-mean-square error in a change was 9%.", "g_per_cm3": 8.92}}